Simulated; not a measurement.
{"formula": "GdBiO2Br2", "space_group": "P4mm", "property": "one free layer's structure and bands, and the energy to peel it off the crystal", "method": {"name": "r²SCAN+rVV10", "program": "dft", "known_error": "Layers with moments or a Hubbard U are all but untested against measurement, and in our tests of r²SCAN+rVV10 on others its exfoliation energies lay within the wide scatter of measurements for three crystals and 35% under the one measurement for a fourth, the gaps of 11 monolayers were on average a fifth narrower than tunnelling spectra give on a substrate (which itself narrows them), and the ionisation energies of three dichalcogenides were within 0.15 eV of the usual values on a substrate, so that with the narrow gaps their affinities came out 0.4 to 0.6 eV too large, while wide-gap BN's ionisation energy was 1.5 eV too small."}, "notes": ["A layer's two faces differ, and the crystal's layers all point one way, so the free layer's energy includes that of the field across it, which the crystal lacks.", "The gap is called direct or indirect in the zone of the layer's magnetic cell.", "The layer is polar, so its ionisation energies and affinities are for its lower face and then its upper one, by the heights in its structure.", "The layer's values leave out spin–orbit coupling, which can narrow a gap by up to about 1 eV, and move its edges, where they have Bi states.", "The free layer keeps the order of spins that it has within the crystal, and no other was tried.", "The shortest contact between the crystal's layers is Br–Br.", "The layer was relaxed with about 14 Å of vacuum between its images, keeping its symmetry, and wasn't tested for distortions or unstable vibrations. Its cell is converged to about 0.3% by its stress, with any steps made between relaxations in fixed cells.", "The space group and the ground state are the bulk crystal's, as are the sizes of the errors in the later notes, though their warnings about the method hold for the layer too.", "The remaining notes are on the crystal's structure and ground state.", "Without spin–orbit coupling, a wide gap in r²SCAN+rVV10 of an oxide of Bi is typically within about 10% of the measured edge of absorption.", "With spin–orbit coupling a gap in r²SCAN+rVV10 is usually too narrow, so it needn't be nearer the real one than the gap without.", "r²SCAN+rVV10 can choose the wrong magnetic order, or give one to a crystal that really has none."], "caution": "Some of these results are doubtful; see the notes after them.", "values": {"exfoliation_energy_meV_per_Å2": 21.3, "exfoliation_energy_meV_per_atom": 54, "layer_band_gap_eV": 3.11, "layer_gap_is_direct": false, "layer_least_direct_gap_eV": 3.73, "layer_valence_top_at": "M", "layer_conduction_bottom_at": "Γ", "layer_ionisation_energy_eV": [6.77, 7.6], "layer_electron_affinity_eV": [3.66, 4.48], "layer_step_in_vacuum_level_eV": 0.83, "layer_magnetic_order": "antiferromagnetic", "layer_thickness_between_outermost_nuclei_Å": 5.65, "layer_strain_when_freed_percent": -0.6, "layer_spacing_in_the_crystal_Å": 8.02, "shortest_contact_between_layers_Å": 3.72}, "structure": {"free_layer": {"layer_group_in_its_standard_setting": "p4mm", "cell": {"a": 5.487, "b": 5.487, "gamma": 90.0}, "columns": ["element", "x", "y", "height_Å", "moment_within_its_sphere_μB"], "atoms": [["Gd", 0.0, 0.5, -1.208, -6.85], ["Gd", 0.5, 0.0, -1.208, 6.85], ["Bi", 0.0, 0.0, 1.213, 0.0], ["Bi", 0.5, 0.5, 1.213, 0.0], ["O", 0.25, 0.25, -0.044, 0.0], ["O", 0.25, 0.75, -0.044, 0.0], ["O", 0.75, 0.25, -0.044, 0.0], ["O", 0.75, 0.75, -0.044, 0.0], ["Br", 0.0, 0.0, -2.825, 0.0], ["Br", 0.5, 0.5, -2.825, 0.0], ["Br", 0.0, 0.5, 2.825, 0.0], ["Br", 0.5, 0.0, 2.825, 0.0]], "relaxed_in": "r²SCAN+rVV10"}, "bulk_crystal": {"cell": {"a": 3.905, "c": 8.024}, "sites": [["Gd", "1a", 0, 0, 0], ["Bi", "1b", 0.5, 0.5, 0.3], ["O", "2c", 0.5, 0, 0.1478], ["Br", "1a", 0, 0, 0.5027], ["Br", "1b", 0.5, 0.5, 0.8128]], "relaxed_in": "r²SCAN+rVV10", "starting_structure": "a calculated one, made by putting other elements into a structure from the Materials Project or the Crystallography Open Database and relaxing it with the learned potential PET-OMat"}}, "ground_state": {"method": "r²SCAN+rVV10", "program": "dft", "energy_above_hull_meV_per_atom": 3, "magnetic_order": "antiferromagnetic"}, "notes_on_the_results": {"notes": ["Where the edges lie is less sure than the gap, since other valleys may come close.", "The layer's gap in HSE06 isn't given, since that is set up only for a layer with a gap of its own whose two faces' vacuum levels differ by under 0.5 eV.", "In the DFT code's r²SCAN+rVV10, with no dipole correction, the layer's gap is 2.61 eV with spin–orbit coupling and 3.12 eV without. Without the dipole correction, the field of the layer's images can move both these results, so neither can be set against the 3.11 eV that it has with that correction. The run with the coupling was started with the spins along the layer's normal.", "The gap with spin–orbit coupling isn't given as a value, since its run lacks a dipole correction.", "The cell given is the layer's magnetic one, with 2 times the area of its chemical cell.", "The remaining notes are on the crystal's structure and ground state.", "The crystal's relaxation moved far from the starting structure."]}, "run_times": {"this_property": ["r²SCAN+rVV10 single point, 3 runs (12 atoms, spin-polarised): from 15 s (25 k-points, cell with vacuum) to 25 s (16 k-points, cell with vacuum) on 4 vCPUs, summing to 57 s.", "r²SCAN+rVV10 single point (12 atoms, 4×4×4 k-mesh, spin-polarised): 8 s on 16 vCPUs (AMD EPYC).", "r²SCAN+rVV10 relaxation in a fixed cell, 3 runs (12 atoms, 16 k-points, spin-polarised, cell with vacuum): from 11 s (6 steps) to 13 s (5 steps) on 16 vCPUs, summing to 35 s.", "r²SCAN+rVV10 single point with band energies, 5 runs (12 atoms, spin-polarised, cell with vacuum): from 10 s (25 k-points, bands at 25 k-points) to 22 s (25 k-points, bands at 30 k-points) on 16 vCPUs, summing to 85 s.", "r²SCAN+rVV10 single point with band energies, 4 runs (12 atoms, 25 k-points, spin-polarised, cell with vacuum): from 18 s (bands at 4 k-points) to 31 s (bands at 6 k-points) on 4 vCPUs, summing to 96 s.", "r²SCAN+rVV10+SOC single point with band energies, 2 runs (12 atoms, 16 k-points, cell with vacuum): 42 s (with a search for the band edges over many further k-points) and 45 s (bands at 11 k-points) on 16 vCPUs (Intel Xeon).", "Together these used 68 vCPU-minutes."]}}